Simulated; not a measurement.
{"material": "amorphous SiO₂/largely crystalline HfO₂ with an oxide layer of 75% Zr and 25% Na", "family": "dipole layers between amorphous silica and largely crystalline hafnia", "design": {"dopant": "Zr", "codopant": "Na", "share": 25}, "added_cations_1e14_per_cm2": {"Na": 1.81, "Zr": 5.44}, "method": "Learned potentials made this structure. NEP89 quenched the two films, and PET-MAD relaxed them, and then, with every mass set to 25 u, melted the middle of the stack at 5000 K, held it at 3200 K for 4.5 ps, cooled it to 1400 K in 9 ps and then to 100 K, and relaxed it. r²SCAN at 500 eV (PAW, Γ point, dipole correction) then relaxed it for up to 12 steps, towards 0.12 eV/Å. Atoms tagged 0 stayed where the potentials put them, and those tagged 2 moved as one body. The undoped stacks' and crystalline oxides' values were calculated beforehand in the DFT code, with the same PAW files. A threshold shift is the vacuum step of a blank, which is the same stack with a layer of HfO₂, less this stack's.", "check_against_measurements": "This method missed its check: for six elements, differences between mean shifts were 0.32 V off, where 0.25 was allowed and predicting no change gives 0.44. That supports a large change's direction, and not its size. The other quantities are unchecked. No measured shift was compared for Na. No measured shift was compared for Zr.", "limits": "There is no silicon channel, gate metal or fixed charge, and the layer was put at the interface by hand. The potentials have no explicit long-range electrostatics. PET-MAD's energies favour large dipoles more than r²SCAN's do, so it probably exaggerates differences between layers. The slab's free faces can set its gap. The melt's height is fixed by an assumed volume for each oxide, which the added thickness mostly repeats.", "note": "This is one small glass. Its step scatters from glass to glass by 0.6 to 1.2 V, depending on the layer, so only the mean of many is a prediction. A state's shares are as the DFT code divides it among the atoms, and another division would give other shares.", "zero_of_the_shifts": "The blank only adds HfO₂ to HfO₂, which should shift nothing, yet its vacuum step lies 0.26 ± 0.05 V from that of the stack with no layer, for an unknown cause. So the zero of these shifts is unsure by about that much, and those from the blank were mostly more negative than the measured ones.", "threshold_shift_of_all_cells_V": {"mean": -0.462, "standard_error": 0.076, "cells": 128, "mean_from_the_stack_with_no_layer": -0.198}, "r2SCAN": {"vacuum_step_hafnia_less_silica_eV": -0.968, "slab_gap_eV": 4.552, "highest_filled_state_shares": {"Si": 0.0, "O": 0.95, "Hf": 0.04, "Zr": 0.0, "Na": 0.0}, "lowest_empty_state_shares": {"Si": 0.0, "O": 0.37, "Hf": 0.32, "Zr": 0.31, "Na": 0.0}, "threshold_shift_V": -0.944, "largest_force_left_eV_per_angstrom": 0.075, "dopants": {"Na": {"effective_coordination_number": 5.03, "oxygen_bond_angstrom": 2.458, "share_of_its_oxygens_on_Si": 0.55, "share_of_its_oxygens_on_Hf": 0.36}, "Zr": {"effective_coordination_number": 5.64, "oxygen_bond_angstrom": 2.102, "share_of_its_oxygens_on_Si": 0.42, "share_of_its_oxygens_on_Hf": 0.42}}, "Si_O_Si_bridges": 43, "oxygens_on_one_Si": 10, "O_O_bonds": 0}, "structure_from_the_learned_potentials": {"cell_angstrom": [10.5, 10.5, 29.0], "elements": "Si Si O O O O Si Si O Si Si Si O O Si O O O O O Si Si Si O Si Si O O Si Si O Si O O O O O Si Si O O O O O O O O O O O Si O Si O O O Si O O O Si O O O O O O O O Si Si O O O O O O O O Hf Hf O Hf Hf O O Hf O O Hf Hf O O O Hf O O O O O O O Hf O O Hf Hf Hf Hf O O Hf Hf O O O Hf Hf O O O O O O Hf O O Hf Hf O O O O Hf O O Hf O O O Hf O Hf O O O O Zr Zr O O O O Na Zr Zr Zr O Zr O Na O O O O", "tags": "010100010111011111010101011000001110111100011011101101011010000110011010122222112222222112211212121211111112222112212221112122121212211111221111111111111111111111111", "positions_angstrom": [[0.085, 1.847, 6.363], [0.988, 8.069, 9.392], [5.733, 1.923, 9.025], [1.714, 3.532, 11.785], [9.48, 2.924, 5.732], [9.494, 8.159, 6.303], [8.336, 3.964, 6.358], [1.383, 9.06, 12.46], [6.788, 7.422, 6.073], [3.32, 3.345, 11.552], [6.892, 1.206, 9.918], [3.513, 0.383, 12.427], [6.843, 3.628, 5.784], [2.68, 8.286, 13.016], [5.42, 9.193, 10.647], [4.068, 4.56, 12.376], [7.75, 3.949, 12.301], [1.904, 0.128, 12.425], [8.656, 5.58, 6.254], [6.198, 8.436, 11.868], [0.212, 9.227, 6.654], [0.868, 4.49, 12.787], [4.4, 2.756, 8.63], [0.291, 3.702, 14.114], [8.275, 7.118, 6.735], [8.796, 6.99, 9.772], [1.09, 8.671, 10.893], [4.267, 8.167, 5.291], [3.259, 9.254, 6.042], [3.869, 7.798, 8.41], [1.657, 8.867, 5.93], [5.261, 3.991, 6.045], [8.765, 1.97, 13.6], [8.142, 5.612, 10.359], [0.196, 8.821, 13.572], [4.216, 2.88, 5.42], [4.21, 10.103, 11.188], [7.336, 2.424, 12.85], [8.884, 4.49, 11.249], [3.679, 3.346, 9.966], [1.594, 2.156, 5.814], [10.28, 0.24, 6.167], [2.362, 7.375, 8.838], [4.828, 8.026, 9.693], [0.18, 1.01, 14.806], [8.092, 7.309, 8.355], [8.344, 1.467, 9.261], [3.767, 1.955, 12.208], [6.861, 1.758, 11.444], [3.715, 9.208, 7.612], [9.907, 2.455, 14.756], [8.572, 8.042, 10.952], [5.203, 6.975, 5.97], [10.088, 5.159, 12.083], [8.313, 3.641, 7.939], [8.309, 10.197, 12.358], [7.804, 8.675, 12.246], [0.012, 2.103, 7.964], [10.382, 6.872, 9.455], [4.516, 6.73, 7.41], [3.172, 1.799, 6.091], [5.078, 5.465, 5.345], [3.427, 1.845, 7.702], [1.866, 5.661, 13.269], [9.635, 3.457, 10.241], [3.462, 0.288, 5.534], [4.916, 3.97, 7.657], [6.192, 2.239, 13.955], [6.51, 10.123, 9.89], [9.313, 2.744, 8.832], [3.446, 5.323, 13.738], [0.502, 9.185, 8.272], [2.986, 0.602, 18.074], [4.405, 4.296, 21.896], [1.928, 2.541, 23.654], [4.737, 6.046, 23.707], [9.987, 2.539, 23.708], [1.928, 6.044, 23.654], [9.533, 9.244, 16.114], [9.581, 6.055, 18.269], [3.294, 9.543, 22.18], [7.177, 9.545, 23.652], [5.882, 7.792, 23.282], [0.631, 4.288, 23.283], [4.405, 0.794, 21.897], [1.877, 7.794, 21.695], [0.63, 7.79, 23.282], [2.798, 4.692, 17.878], [0.438, 0.707, 17.768], [0.633, 0.789, 23.283], [8.545, 9.542, 22.18], [8.268, 4.373, 18.125], [5.621, 7.622, 17.978], [9.657, 0.79, 21.896], [4.377, 2.45, 18.194], [7.127, 7.79, 21.695], [5.802, 9.518, 19.701], [1.928, 9.541, 23.654], [0.519, 6.113, 19.733], [7.179, 6.045, 23.655], [8.396, 0.791, 18.112], [3.046, 9.545, 20.044], [6.879, 4.245, 19.58], [5.772, 2.46, 19.734], [3.943, 1.866, 16.174], [1.683, 7.858, 19.569], [1.616, 4.303, 19.57], [3.294, 6.045, 22.181], [5.88, 0.792, 23.283], [4.736, 9.542, 23.707], [7.175, 2.541, 23.652], [4.418, 9.429, 18.245], [9.552, 9.552, 18.237], [9.988, 6.04, 23.705], [1.877, 4.292, 21.697], [0.418, 7.901, 17.862], [8.544, 2.539, 22.182], [8.544, 6.04, 22.18], [4.734, 2.546, 23.709], [0.479, 9.571, 19.762], [3.05, 2.616, 19.835], [3.141, 7.78, 18.175], [9.655, 4.288, 21.897], [8.28, 2.559, 19.982], [3.294, 2.545, 22.18], [7.127, 0.792, 21.696], [8.3, 9.502, 19.995], [5.879, 4.294, 23.284], [9.494, 2.615, 18.157], [7.124, 4.294, 21.698], [8.313, 6.076, 20.025], [1.877, 0.795, 21.696], [9.655, 7.791, 21.893], [6.974, 7.74, 19.578], [0.278, 4.348, 17.993], [5.35, 4.27, 18.046], [6.962, 0.775, 19.538], [3.192, 4.366, 14.989], [4.406, 7.794, 21.894], [9.987, 9.54, 23.707], [1.62, 0.767, 19.587], [3.044, 6.007, 20.075], [4.349, 6.056, 18.497], [8.331, 7.77, 18.04], [5.777, 6.002, 19.918], [1.982, 9.441, 15.65], [4.452, 6.553, 14.051], [5.462, 0.805, 15.277], [3.542, 8.307, 14.823], [5.616, 0.803, 17.842], [2.302, 6.873, 15.69], [1.396, 2.805, 16.321], [4.75, 9.381, 16.139], [7.078, 8.242, 16.017], [1.58, 4.778, 16.177], [0.499, 7.908, 15.646], [8.975, 10.174, 14.273], [9.192, 2.79, 16.131], [1.909, 0.95, 16.245], [4.201, 10.425, 13.845], [6.057, 6.055, 12.418], [0.499, 2.507, 19.665], [7.271, 10.494, 15.257], [10.306, 6.047, 16.147], [8.029, 8.138, 13.748]]}, "structure_after_r2SCAN": {"cell_angstrom": [10.5, 10.5, 29.0], "elements": "Si Si O O O O Si Si O Si Si Si O O Si O O O O O Si Si Si O Si Si O O Si Si O Si O O O O O Si Si O O O O O O O O O O O Si O Si O O O Si O O O Si O O O O O O O O Si Si O O O O O O O O Hf Hf O Hf Hf O O Hf O O Hf Hf O O O Hf O O O O O O O Hf O O Hf Hf Hf Hf O O Hf Hf O O O Hf Hf O O O O O O Hf O O Hf Hf O O O O Hf O O Hf O O O Hf O Hf O O O O Zr Zr O O O O Na Zr Zr Zr O Zr O Na O O O O", "tags": "010100010111011111010101011000001110111100011011101101011010000110011010122222112222222112211212121211111112222112212221112122121212211111221111111111111111111111111", "positions_angstrom": [[0.085, 1.847, 6.363], [0.996, 8.068, 9.355], [5.733, 1.923, 9.025], [1.78, 3.592, 11.678], [9.48, 2.924, 5.732], [9.494, 8.159, 6.303], [8.336, 3.964, 6.358], [1.563, 9.117, 12.318], [6.788, 7.422, 6.073], [3.378, 3.406, 11.466], [6.922, 1.202, 9.867], [3.656, 0.464, 12.316], [6.843, 3.628, 5.784], [2.885, 8.337, 12.786], [5.492, 9.218, 10.57], [4.17, 4.661, 12.15], [7.83, 3.999, 12.248], [2.052, 0.19, 12.306], [8.656, 5.58, 6.254], [6.27, 8.498, 11.814], [0.212, 9.227, 6.654], [0.979, 4.598, 12.65], [4.4, 2.756, 8.63], [0.454, 3.787, 13.966], [8.275, 7.118, 6.735], [8.839, 6.991, 9.732], [1.136, 8.737, 10.803], [4.267, 8.167, 5.291], [3.259, 9.254, 6.042], [3.869, 7.798, 8.41], [1.657, 8.867, 5.93], [5.261, 3.991, 6.045], [8.977, 2.008, 13.386], [8.175, 5.624, 10.322], [0.385, 8.832, 13.41], [4.216, 2.88, 5.42], [4.326, 10.211, 11.051], [7.492, 2.45, 12.754], [8.959, 4.53, 11.205], [3.651, 3.394, 9.885], [1.594, 2.156, 5.814], [10.28, 0.24, 6.167], [2.362, 7.375, 8.838], [4.85, 8.026, 9.68], [0.416, 1.049, 14.555], [8.092, 7.309, 8.355], [8.368, 1.458, 9.213], [3.873, 2.048, 12.141], [6.942, 1.776, 11.385], [3.715, 9.208, 7.612], [10.125, 2.478, 14.539], [8.633, 8.067, 10.874], [5.203, 6.975, 5.97], [10.172, 5.252, 11.984], [8.313, 3.641, 7.939], [8.416, 10.228, 12.227], [7.887, 8.714, 12.16], [0.012, 2.103, 7.964], [10.418, 6.847, 9.411], [4.516, 6.73, 7.41], [3.172, 1.799, 6.091], [5.078, 5.465, 5.345], [3.427, 1.845, 7.702], [2.0, 5.759, 13.111], [9.678, 3.463, 10.223], [3.462, 0.288, 5.534], [4.916, 3.97, 7.657], [6.398, 2.286, 13.892], [6.588, 10.113, 9.788], [9.313, 2.744, 8.832], [3.606, 5.42, 13.523], [0.502, 9.185, 8.272], [3.314, 0.625, 17.783], [4.788, 4.32, 21.576], [2.311, 2.564, 23.334], [5.12, 6.07, 23.388], [10.37, 2.562, 23.389], [2.312, 6.067, 23.335], [9.816, 9.26, 15.876], [9.912, 6.086, 18.003], [3.678, 9.566, 21.861], [7.56, 9.568, 23.333], [6.265, 7.816, 22.963], [1.014, 4.312, 22.964], [4.788, 0.818, 21.577], [2.26, 7.817, 21.376], [1.013, 7.813, 22.962], [3.154, 4.648, 17.585], [0.769, 0.703, 17.493], [1.016, 0.813, 22.964], [8.928, 9.565, 21.861], [8.615, 4.41, 17.835], [5.952, 7.653, 17.688], [10.04, 0.814, 21.576], [4.685, 2.531, 17.9], [7.51, 7.813, 21.376], [6.156, 9.569, 19.379], [2.311, 9.565, 23.334], [0.876, 6.137, 19.453], [7.562, 6.068, 23.336], [8.738, 0.811, 17.828], [3.413, 9.56, 19.73], [7.228, 4.275, 19.267], [6.12, 2.489, 19.411], [4.171, 1.946, 15.921], [2.026, 7.872, 19.267], [1.972, 4.327, 19.28], [3.677, 6.069, 21.861], [6.263, 0.816, 22.964], [5.12, 9.566, 23.388], [7.558, 2.565, 23.333], [4.729, 9.452, 17.976], [9.891, 9.575, 17.966], [10.371, 6.063, 23.386], [2.26, 4.316, 21.378], [0.739, 7.913, 17.591], [8.927, 2.563, 21.862], [8.928, 6.064, 21.861], [5.118, 2.569, 23.389], [0.837, 9.584, 19.489], [3.412, 2.64, 19.55], [3.473, 7.796, 17.867], [10.038, 4.312, 21.577], [8.64, 2.59, 19.67], [3.678, 2.568, 21.861], [7.51, 0.815, 21.377], [8.65, 9.522, 19.691], [6.263, 4.317, 22.965], [9.842, 2.634, 17.876], [7.508, 4.317, 21.378], [8.661, 6.104, 19.724], [2.26, 0.818, 21.376], [10.039, 7.815, 21.574], [7.314, 7.772, 19.273], [0.609, 4.39, 17.732], [5.713, 4.308, 17.731], [7.3, 0.813, 19.223], [3.413, 4.39, 14.722], [4.789, 7.818, 21.574], [10.37, 9.563, 23.388], [1.964, 0.778, 19.292], [3.408, 6.017, 19.756], [4.703, 6.074, 18.188], [8.66, 7.785, 17.75], [6.125, 6.028, 19.608], [2.228, 9.472, 15.395], [4.66, 6.612, 13.796], [5.732, 0.818, 15.162], [3.804, 8.362, 14.578], [5.932, 0.866, 17.489], [2.583, 6.903, 15.448], [1.583, 2.812, 16.058], [5.031, 9.382, 15.89], [7.37, 8.195, 15.762], [1.829, 4.786, 15.931], [0.767, 7.917, 15.392], [9.215, 10.218, 14.089], [9.387, 2.781, 15.903], [2.211, 0.984, 15.961], [4.377, 10.495, 13.701], [6.165, 6.023, 12.083], [0.866, 2.525, 19.359], [7.544, 10.525, 15.088], [10.583, 6.058, 15.881], [8.191, 8.153, 13.625]]}, "run_times": ["melt and quench of 2 cells with the learned potential PET-MAD, 64 runs (165 atoms): 2,110 to 6,546 s each on 4 vCPUs (AMD EPYC, Intel Xeon).", "r²SCAN relaxation, 128 runs (165 atoms): 109 to 1,124 s each on 16 vCPUs (AMD EPYC, Intel Xeon).", "HSE06 single point, 4 runs (165 atoms): 453 to 757 s each on 16 vCPUs (AMD EPYC)."]}